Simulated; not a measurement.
{"material": "RuAl(110) on SrO(001) (rock salt structure)", "family": "metal films on oxides and halides", "design": {"metal": "RuAl(110)", "substrate": "SrO(001)"}, "interface": "RuAl(110) on SrO(001) (rock salt structure)", "metal_structure": "caesium chloride", "model": "A clean film on a clean face, at 0 K. It is strained to a common cell with at least six of its atoms to a layer, and never to a smaller one or a multiple of that, even where the two lattices match, so it usually meets the face at many different sites. The work of adhesion is the work to part them, or twice the metal's surface energy if that is less. The contact angle follows from it by the Young–Dupré equation.", "method": "r²SCAN+rVV10 with PAW at 450 eV, in the DFT code. The learned potential PET-MAD searched for the face's reconstruction and the film's placing, and DFT relaxed the lowest that it found, with the ceramic's lower half held and the film's outer layers rigid. There is no dipole correction. Each material's crystal and surface energy, and an insulator's band edges, were calculated once beforehand, and aren't among this design's timed runs.", "check_against_measurements": {"summary": "The work of adhesion was compared with published wetting, mostly read at second hand (Harding 1970, Ogino 1973, Li 1992, Gladkikh 2015, and others). Nearly all is of liquid drops, whose works were divided by 0.78, the median ratio of the liquids' measured tensions to the calculated surface energies. On 46 pairs, changes were 0.73 J/m² off, against 0.84 for predicting none, but changes of substrate alone were no better than predicting none, and Fe, Co and Ni on silica came out about 1 J/m² too low. So the least change is supported only for a change of metal. A single contact angle, fitted to all pairs, does better, at 0.60. Pairs that reacted in the laboratory were left out, though some are allowed here, such as Ti on MgO. The angle was not scored, and the height and the barrier are unchecked. Three pairs that were found later, on Y₂O₃ and BaTiO₃, were missed by 0.4 to 0.6 J/m², and leave those figures nearly as they are. Only 16 of the listed crystals were compared, so the rest are unchecked, as are films of Sb, Bi and compounds.", "properties": {"work of adhesion": {"bar": "missed, with an error in a change of 0.73 J/m² where at most 0.45 was allowed, and 73% of signs right where 80% were needed", "least_change_taken_as_resolved": "0.8 J/m²"}}, "failed": {"a work of adhesion's change between two substrates": "an error in a change of 0.68 J/m², against a bar of 0.45 and 0.60 for predicting no change"}}, "known_limit": "The work to part is the strained film's, while the metal's surface energy is the unstrained one. The contact angle, the cap on the work of adhesion and any interface energy therefore mix the two, and may be biased where the strain changes the film's area by over 5%, as it does in this cell. The size of that bias wasn't calculated.", "warnings": ["The film is perfectly ordered, and none of its elements is let gather at a face. Its contact angle is only formal."], "caution": "Some of these results are doubtful; see the notes after them.", "work_of_adhesion_J_per_m2": 1.17, "work_to_part_J_per_m2": 1.17, "work_to_part_before_sides_relax_J_per_m2": 1.88, "work_to_part_by_PET_MAD_J_per_m2": 0.77, "given_back_as_sides_relax_J_per_m2": {"film": 0.48, "ceramic": 0.23}, "contact_angle_degrees": 125, "metal_surface_energy_J_per_m2": 2.7, "ceramic_surface_energy_mean_of_both_faces_J_per_m2": 0.76, "first_layer_above_highest_ceramic_atom_angstrom": 2.39, "first_layer_to_nearest_ceramic_atom": {"Al–O": {"least_angstrom": 1.87, "mean_angstrom": 3.02, "film_atoms": 6, "film_atoms_near_the_least": 2, "near_means_within_angstrom": 0.35}, "Al–Sr": {"least_angstrom": 2.99, "mean_angstrom": 3.16, "film_atoms": 6, "film_atoms_near_the_least": 6, "near_means_within_angstrom": 0.35}, "Ru–O": {"least_angstrom": 2.5, "mean_angstrom": 3.13, "film_atoms": 6, "film_atoms_near_the_least": 2, "near_means_within_angstrom": 0.35}, "Ru–Sr": {"least_angstrom": 2.98, "mean_angstrom": 3.19, "film_atoms": 6, "film_atoms_near_the_least": 4, "near_means_within_angstrom": 0.35}}, "in_the_top_angstrom_of_a_cell_of_the_bare_face": "1 Sr and 1 O", "area_angstrom2": 79.3, "film_principal_strains": [0.0573, -0.0031], "angle_as_laid_between_film_shortest_in_plane_bond_and_face_shortest_repeat_degrees": 26.6, "k_mesh": [5, 2, 1], "electron_barrier_with_HSE06_edges_eV": 1.77, "ceramic_HSE06_gap_on_its_mesh_eV": 4.79, "barrier_range_over_the_middle_atoms_eV": 0.78, "barrier_definition": "The bulk's HSE06 conduction edge, lined up on the electrostatic potential at the slab's middle atoms, less the slab's r²SCAN+rVV10 Fermi level. The range is the span of those atoms' line-ups. That span is between single sites of a thin, relaxed slab, and isn't the mean's error. In 173 test designs the innermost atoms alone moved the mean by at most about 0.25 eV.", "bulk_HSE06_and_r2SCAN_edges_seconds_on_16_CPUs": 6, "crystals": ["RuAl is indexed in Pm-3m, with a = 2.977 Å, as DFT relaxed it. It started from the Crystallography Open Database's entry 1527371, which PET-MAD relaxed first."], "structure_relaxed_by_PET_MAD": {"cell_angstrom": [[3.635, 3.635, 0.0], [-10.904, 10.904, 0.0], [0.0, 0.0, 27.763]], "elements": ["O", "O", "O", "O", "O", "O", "Sr", "Sr", "Sr", "Sr", "Sr", "Sr", "O", "O", "O", "O", "O", "O", "Sr", "Sr", "Sr", "Sr", "Sr", "Sr", "O", "O", "O", "O", "O", "O", "Sr", "Sr", "Sr", "Sr", "Sr", "Sr", "O", "O", "O", "O", "O", "O", "Sr", "Sr", "Sr", "Sr", "Sr", "Sr", "Al", "Al", "Al", "Al", "Al", "Al", "Ru", "Ru", "Ru", "Ru", "Ru", "Ru", "Al", "Al", "Al", "Al", "Al", "Al", "Ru", "Ru", "Ru", "Ru", "Ru", "Ru", "Al", "Al", "Al", "Al", "Al", "Al", "Ru", "Ru", "Ru", "Ru", "Ru", "Ru", "Al", "Al", "Al", "Al", "Al", "Al", "Ru", "Ru", "Ru", "Ru", "Ru", "Ru"], "positions_angstrom": [[-5.452, 9.086, 5.555], [-5.452, 12.721, 5.555], [-1.817, 5.451, 5.555], [-1.817, 9.086, 5.555], [-9.087, 12.721, 5.555], [1.817, 5.451, 5.555], [-3.635, 10.904, 5.5], [-7.27, 10.904, 5.5], [-0.0, 7.269, 5.5], [-3.635, 7.269, 5.5], [-7.27, 14.538, 5.5], [-0.0, 3.634, 5.5], [-7.27, 7.27, 8.036], [-7.27, 10.904, 8.036], [-3.635, 3.635, 8.036], [-3.635, 7.27, 8.036], [0.0, 0.0, 8.036], [0.0, 3.635, 8.036], [-5.452, 9.087, 8.036], [-9.087, 9.087, 8.036], [-1.817, 5.452, 8.036], [-5.452, 5.452, 8.036], [1.817, 1.817, 8.036], [-1.817, 1.817, 8.036], [-5.43, 9.077, 10.644], [-9.099, 9.1, 10.642], [-1.792, 5.428, 10.63], [-5.482, 5.473, 10.639], [1.775, 1.838, 10.714], [-1.774, 1.782, 10.717], [-7.254, 7.264, 10.622], [-7.258, 10.891, 10.599], [-3.643, 3.645, 10.591], [-3.646, 7.272, 10.628], [-0.006, -0.013, 10.633], [0.001, 3.639, 10.632], [-7.211, 7.292, 13.361], [-7.228, 10.9, 13.012], [-3.658, 3.633, 12.994], [-3.681, 7.249, 13.225], [-10.944, 10.848, 13.577], [0.039, 3.645, 13.58], [-5.437, 9.094, 13.24], [-9.004, 8.988, 13.206], [-1.898, 5.557, 13.196], [-5.446, 5.435, 13.23], [-9.009, 12.578, 13.288], [-1.912, 1.94, 13.295], [-2.759, 4.633, 16.149], [0.076, 3.687, 15.452], [-2.099, 8.77, 16.209], [-8.176, 9.794, 16.156], [-5.209, 9.298, 16.21], [-7.358, 14.422, 15.451], [-0.768, 6.314, 16.043], [-1.741, 1.982, 16.279], [-3.876, 6.981, 15.791], [-6.547, 11.758, 16.013], [-7.07, 7.448, 15.718], [-9.173, 12.472, 16.27], [-2.427, 6.657, 18.044], [0.525, 6.138, 18.216], [-5.469, 7.219, 17.994], [-7.824, 11.94, 18.212], [-4.879, 11.418, 18.035], [-10.913, 12.671, 18.17], [-1.141, 4.2, 18.018], [-9.103, 14.496, 17.767], [-4.245, 4.874, 18.14], [-6.692, 9.568, 18.138], [-3.653, 9.043, 18.129], [-9.789, 10.237, 18.015], [-2.741, 4.495, 20.158], [0.288, 3.889, 20.158], [-2.135, 8.735, 20.158], [-8.193, 9.947, 20.158], [-5.164, 9.341, 20.158], [-7.587, 14.188, 20.158], [-0.923, 6.312, 20.158], [-1.529, 2.072, 20.158], [-3.952, 6.918, 20.158], [-6.376, 11.764, 20.158], [-6.981, 7.524, 20.158], [-9.404, 12.37, 20.158], [-2.438, 6.615, 22.263], [0.591, 6.009, 22.263], [-5.467, 7.221, 22.263], [-7.89, 12.067, 22.263], [-4.861, 11.461, 22.263], [-10.919, 12.673, 22.263], [-1.226, 4.192, 22.263], [-9.102, 14.49, 22.263], [-4.255, 4.798, 22.263], [-6.678, 9.644, 22.263], [-3.65, 9.038, 22.263], [-9.707, 10.25, 22.263]]}, "structure_relaxed_by_DFT": {"cell_angstrom": [[3.635, 3.635, 0.0], [-10.904, 10.904, 0.0], [0.0, 0.0, 27.763]], "elements": ["O", "O", "O", "O", "O", "O", "Sr", "Sr", "Sr", "Sr", "Sr", "Sr", "O", "O", "O", "O", "O", "O", "Sr", "Sr", "Sr", "Sr", "Sr", "Sr", "O", "O", "O", "O", "O", "O", "Sr", "Sr", "Sr", "Sr", "Sr", "Sr", "O", "O", "O", "O", "O", "O", "Sr", "Sr", "Sr", "Sr", "Sr", "Sr", "Al", "Al", "Al", "Al", "Al", "Al", "Ru", "Ru", "Ru", "Ru", "Ru", "Ru", "Al", "Al", "Al", "Al", "Al", "Al", "Ru", "Ru", "Ru", "Ru", "Ru", "Ru", "Al", "Al", "Al", "Al", "Al", "Al", "Ru", "Ru", "Ru", "Ru", "Ru", "Ru", "Al", "Al", "Al", "Al", "Al", "Al", "Ru", "Ru", "Ru", "Ru", "Ru", "Ru"], "positions_angstrom": [[-5.452, 9.086, 5.555], [-5.452, 12.721, 5.555], [-1.817, 5.451, 5.555], [-1.817, 9.086, 5.555], [-9.087, 12.721, 5.555], [1.817, 5.451, 5.555], [-3.635, 10.904, 5.5], [-7.27, 10.904, 5.5], [-0.0, 7.269, 5.5], [-3.635, 7.269, 5.5], [-7.27, 14.538, 5.5], [-0.0, 3.634, 5.5], [-7.27, 7.27, 8.036], [-7.27, 10.904, 8.036], [-3.635, 3.635, 8.036], [-3.635, 7.27, 8.036], [0.0, 0.0, 8.036], [0.0, 3.635, 8.036], [-5.452, 9.087, 8.036], [-9.087, 9.087, 8.036], [-1.817, 5.452, 8.036], [-5.452, 5.452, 8.036], [1.817, 1.817, 8.036], [-1.817, 1.817, 8.036], [-5.428, 9.07, 10.624], [-9.104, 9.102, 10.618], [-1.804, 5.428, 10.616], [-5.479, 5.459, 10.623], [1.775, 1.844, 10.691], [-1.779, 1.779, 10.692], [-7.256, 7.263, 10.624], [-7.258, 10.887, 10.573], [-3.649, 3.642, 10.572], [-3.65, 7.266, 10.617], [-0.001, -0.015, 10.628], [-0.004, 3.639, 10.628], [-7.212, 7.289, 13.224], [-7.241, 10.913, 12.962], [-3.665, 3.61, 12.958], [-3.699, 7.226, 13.232], [-10.943, 10.876, 13.548], [0.029, 3.631, 13.548], [-5.444, 9.095, 13.192], [-9.01, 8.99, 13.168], [-1.899, 5.534, 13.168], [-5.465, 5.425, 13.19], [-9.01, 12.6, 13.258], [-1.907, 1.916, 13.262], [-2.748, 4.702, 16.116], [0.047, 3.659, 15.422], [-2.079, 8.803, 16.164], [-8.179, 9.778, 16.121], [-5.209, 9.317, 16.165], [-7.332, 14.474, 15.422], [-0.727, 6.341, 15.994], [-1.834, 2.001, 16.244], [-3.858, 7.023, 15.715], [-6.567, 11.774, 15.986], [-7.063, 7.464, 15.713], [-9.084, 12.485, 16.24], [-2.414, 6.694, 18.007], [0.519, 6.175, 18.2], [-5.462, 7.241, 17.948], [-7.81, 11.938, 18.198], [-4.878, 11.421, 18.005], [-10.912, 12.692, 18.124], [-1.144, 4.22, 17.97], [-9.096, 14.512, 17.681], [-4.23, 4.897, 18.09], [-6.694, 9.583, 18.09], [-3.644, 9.059, 18.077], [-9.783, 10.259, 17.971], [-2.736, 4.514, 20.105], [0.292, 3.908, 20.105], [-2.131, 8.754, 20.105], [-8.188, 9.966, 20.105], [-5.16, 9.36, 20.105], [-7.583, 14.206, 20.105], [-0.919, 6.331, 20.105], [-1.525, 2.09, 20.105], [-3.948, 6.937, 20.105], [-6.371, 11.783, 20.105], [-6.977, 7.542, 20.105], [-9.4, 12.389, 20.105], [-2.434, 6.634, 22.21], [0.595, 6.028, 22.21], [-5.462, 7.24, 22.21], [-7.886, 12.086, 22.21], [-4.857, 11.48, 22.21], [-10.915, 12.692, 22.21], [-1.222, 4.211, 22.21], [-9.097, 14.509, 22.21], [-4.251, 4.816, 22.21], [-6.674, 9.663, 22.21], [-3.645, 9.057, 22.21], [-9.703, 10.268, 22.21]]}, "notes_on_the_results": {"warnings": ["The ceramic's top, from which the height is taken, is at its highest O, and 0.39 Å above the bare face's. Of the atoms in its outer 1 Å, 4 of 6 O have risen by 0.12 to 0.45 Å, 1 of 6 Sr has risen by 0.10 Å and 2 of 6 O have sunk by 0.14 Å. The rest have kept their heights within 0.1 Å."]}, "run_times": ["search of a film's placings with PET-MAD (96 atoms): 93 s on 16 vCPUs (AMD EPYC).", "r²SCAN+rVV10 relaxation of a slab, 5 runs (48 to 96 atoms): 36 to 313 s each on 16 vCPUs (AMD EPYC).", "r²SCAN+rVV10 levels of a slab (96 atoms): 108 s on 16 vCPUs (AMD EPYC)."]}